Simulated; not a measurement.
{"formula": "Ca2Rh4GaSn3", "space_group": "P-4m2", "property": "orbital make-up of the electronic states", "method": {"name": "r²SCAN, with Löwdin's projections of the states", "program": "our DFT code", "known_error": "In our tests on 61 crystals, our DFT code and VASP agreed within 0.05 eV on a centre and 1 point on a share nine times in ten, but another choice of orbitals often changes a share by 10 to 60% of itself, and typically moves a centre by 0.1 eV, or by 0.3 for an early metal's d and 0.7 for a metal's p."}, "notes": ["Our DFT code projects the states on free atoms' orbitals, made orthogonal by Löwdin's method, and our own script averages over energy, so counts and shares are approximate.", "A shell's centre is the mean energy of the middle 80% of its filled states, over all its element's atoms, and its marks are the means around their 10% and 90% points. Its count includes its share of the bonds, so a formally empty shell has one too.", "Energies are from the Fermi level, and states are counted down to −12 eV, or −17 for Ga 4s, Ga 4p, Sn 5s and Sn 5p. A shell may have gaps between its marks, so its centre is a mean and needn't be a level. Weight in a distant band can pull a mark far out, and the centre too.", "Densities of states are of both spins, and are converged to about 5%, except beside narrow peaks and in dips. Those at the Fermi level are averaged over about 0.1 eV, so beside a steep edge they take in its tail.", "The rest of the states lies in shells that aren't named, such as most elements' outer s, or in no orbital, as between the atoms. Most metals' empty p shells aren't projected on, so their neighbours' counts and shares take in part of that weight.", "The empty d shell of Ca is projected on for the shares, and not for the counts.", "The d shell of Ca is wide enough to take in part of the neighbours' states, so its weight at the Fermi level can be too high.", "These states are calculated without spin–orbit coupling, which would split Sn 5p."], "structure": {"cell": {"a": 4.375, "c": 10.727}, "sites": [["Ca", "2g", 0, 0.5, 0.2504], ["Rh", "1a", 0, 0, 0], ["Rh", "1b", 0.5, 0.5, 0], ["Rh", "2g", 0, 0.5, 0.6274], ["Ga", "1c", 0.5, 0.5, 0.5], ["Sn", "1d", 0, 0, 0.5], ["Sn", "2g", 0, 0.5, 0.8688]], "relaxed_in": "r²SCAN", "starting_structure": "a calculated one from the Alexandria database"}, "values": {"filled_shells": {"Rh 4d": {"electrons_per_atom": 8.6, "centre_eV": -2.43, "lower_mark_eV": -4.1, "upper_mark_eV": -1.2}, "Ga 4s": {"electrons_per_atom": 1.3, "centre_eV": -6.57, "lower_mark_eV": -9.1, "upper_mark_eV": -2.5}, "Ga 4p": {"electrons_per_atom": 2.2, "centre_eV": -3.21, "lower_mark_eV": -7.5, "upper_mark_eV": -0.5}, "Sn 5s": {"electrons_per_atom": 1.4, "centre_eV": -7.99, "lower_mark_eV": -9.2, "upper_mark_eV": -3.7}, "Sn 5p": {"electrons_per_atom": 2.8, "centre_eV": -3.19, "lower_mark_eV": -5.1, "upper_mark_eV": -0.7}}, "states_at_the_fermi_level_per_eV_per_atom": 0.47, "mean_states_per_eV_per_atom_in_ranges_from_the_fermi_level": {"−1.5 to 0 eV": 0.56, "−0.3 to 0 eV": 0.46, "0 to 0.3 eV": 0.47, "0 to 1.5 eV": 0.5}, "shares_at_the_fermi_level_percent": {"Rh 4d": 39, "Sn 5p": 25, "Ca 3d": 14, "Ga 4p": 10, "Sn 5s": 3, "Ga 4s": 1, "the rest": 8}, "states_at_the_fermi_level_per_eV_per_atom_of_its_element": {"Ca 3d": 0.32, "Rh 4d": 0.45, "Ga 4s": 0.065, "Ga 4p": 0.48, "Sn 5s": 0.053, "Sn 5p": 0.39}}, "ground_state": {"method": "r²SCAN", "program": "our DFT code", "energy_above_hull_meV_per_atom": 27, "magnetic_order": "none"}, "notes_on_the_results": {"notes": ["Within 1.5 eV of the Fermi level the density of states, per eV and atom and averaged over about 0.1 eV, is highest (1.20) at the lower end of that range. Within 1.5 eV of the Fermi level it is lowest (0.39) at the upper end of that range."]}, "run_times": {"this_property": ["Our DFT code, r²SCAN single point with density of states, 2 runs (10 atoms, 256 k-points, 1,350-point k-mesh for the density of states): 33 to 34 s each on 16 vCPUs (AMD EPYC).", "Of these, the runs added for the analysis of the shells (methods run: r²SCAN) used 8.8 vCPU-minutes.", "Of these, the runs added for the analysis of the Fermi level (methods run: r²SCAN) used 9.1 vCPU-minutes.", "A calculation may also rest on runs that weren't added for it."]}}